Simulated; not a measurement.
{"formula": "Na3Li2I3Br2", "space_group": "I4/mmm", "property": "refractive index and optical absorption", "method": {"name": "r²SCAN+rVV10 by independent particles, moved to HSE06's gap, without excitons, local fields, phonons or spin–orbit coupling", "program": "dft", "known_error": "In our tests on 54 crystals with direct gaps over 1.2 eV, it missed the refractive index measured below the gap by 3% on average, while Abbe numbers were about a quarter too high, and absorption near the edge was often only half the measured."}, "notes": ["The onsets rest on HSE06's gap, which is too narrow in such halides, and leave out excitons, which lower a real edge and so take back part of that error. In our tests on five, that gap lay from 1.5 eV under the measured edge of absorption to 0.3 above it.", "The remaining notes are on the crystal's structure and ground state.", "The gap of a halide in r²SCAN+rVV10 is typically 25 to 35% too narrow, by our tests.", "With spin–orbit coupling a gap in r²SCAN+rVV10 is usually too narrow, so it needn't be nearer the real one than the gap without."], "caution": "Some of these results are doubtful; see the notes after them.", "structure": {"cell": {"a": 4.538, "c": 28.734}, "sites": [["Na", "2a", 0, 0, 0], ["Na", "4e", 0, 0, 0.392], ["Li", "4d", 0, 0.5, 0.25], ["I", "2b", 0, 0, 0.5], ["I", "4e", 0, 0, 0.1137], ["Br", "4e", 0, 0, 0.2884]], "relaxed_in": "r²SCAN+rVV10", "starting_structure": "a calculated one from the Alexandria database"}, "values": {"refractive_index_at_long_wavelengths": 1.8, "electronic_permittivity": 3.22, "refractive_index_at_589_nm": 1.84, "refractive_index_at_589_nm_by_polarisation": {"across c": 1.84, "along c": 1.83}, "birefringence_at_long_wavelengths": 0.01, "birefringence_at_589_nm": 0.009, "abbe_number": 27, "onset_of_direct_absorption_at_1_per_μm_eV": 4.76, "onset_above_band_gap_eV": 0.04, "onset_of_direct_absorption_at_10_per_μm_eV": 5.79, "direct_absorption_at_589_nm_per_μm": 0, "efficiency_of_an_ideal_solar_cell_0.5_μm_thick_by_direct_absorption_percent": 0.0}, "ground_state": {"method": "r²SCAN+rVV10", "program": "dft", "energy_above_hull_meV_per_atom": 37, "magnetic_order": "none"}, "notes_on_the_results": {"notes": ["Every transition is moved up by 0.38 eV, which makes the least direct gap 4.73 eV, as in HSE06. That is also its band gap.", "The transition across r²SCAN+rVV10's least direct gap, at Γ, is allowed: its Kane energy 2|p|²/m is 4.92 eV, as a mean over polarisations (7.4 across c and 0.00 along c). That is summed over the 2 transitions within about 0.03 eV of the lowest. Another strong transition lies only 0.08 eV higher, and isn't counted.", "The polarisations' onsets lie close together: their spread, from where one reaches 1 per μm to where all do, is 0.07 eV.", "Up to 12 eV, the mean ε₂, smoothed by 0.1 eV, has peaks of 5.7 at 7.0 eV and 6.2 at 8.5 eV.", "Spin–orbit coupling, which is left out, narrows the least direct gap by 0.36 eV, and may move the onsets by as much."]}, "run_times": {"this_property": ["HSE06 single point with band energies (10 atoms, 25 k-points, bands at 4 k-points): 15 s on 16 vCPUs (Intel Xeon).", "r²SCAN+rVV10 single point with independent-particle optics (10 atoms, 72 k-points, 102 bands, k·p interpolation between the k-points): 57 s on 4 vCPUs (Intel Xeon).", "r²SCAN+rVV10 single point with independent-particle optics (10 atoms, 72 k-points, 1 k-point for the optics, 26 empty bands): 32 s on 4 vCPUs (Intel Xeon).", "Together these used 9.9 vCPU-minutes."]}}